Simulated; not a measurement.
{"formula": "RbSc(SeO3)2", "space_group": "P6_3mc", "property": "an insulator's quasiparticle gap, as photoemission measures it", "method": {"name": "G₀W₀, starting from the crystal as relaxed in r²SCAN", "program": "dft", "settings": {"start": "HSE06"}, "as_run": ["G₀W₀ from HSE06, by the DFT code, on the structure that r²SCAN relaxed in the DFT code, with the screening's full dependence on frequency and without spin–orbit coupling or phonons."], "by_quantity": ["band gap, least direct gap: G₀W₀ from HSE06"], "in_general": "One step of many-body perturbation theory corrects a starting functional's band edges for screened exchange and correlation. Excitons, phonons and spin–orbit coupling, which usually lower absorption edges, are left out. Started from r²SCAN it averaged 0.1 eV above 24 simple solids' measured gaps, and started from HSE06 0.3, scattering by 0.2. From r²SCAN, shallow filled d levels left gaps too narrow, by 1.4 eV in CuCl and 0.5 in ZnO, probably partly because our basis is incomplete. The DFT code calculates the quasiparticle levels. Our own scripts extrapolate them in plane waves and k-points, interpolate the corrections onto the crystal's denser bands, and for heavy atoms may estimate spin–orbit coupling from its effect in r²SCAN."}, "notes": ["G₀W₀ from HSE06, by the DFT code, on the structure that r²SCAN relaxed in the DFT code, with the screening's full dependence on frequency and without spin–orbit coupling or phonons."], "caution": "Some of these results are doubtful; see the notes after them.", "values": {"band_gap_by_G₀W₀_from_HSE06_in_eV": 7.77, "least_direct_gap_by_G₀W₀_from_HSE06_in_eV": 7.86, "excess_of_the_least_direct_gap_over_the_band_gap_by_G₀W₀_from_HSE06_in_eV": 0.08}, "structure": {"cell": {"a": 5.622, "c": 12.263}, "sites": [["Rb", "2b", "1/3", "2/3", 0], ["Sc", "2b", "1/3", "2/3", 0.3092], ["Se", "2a", 0, 0, 0.3441], ["Se", "2b", "1/3", "2/3", 0.6527], ["O", "6c", 0.1559, 0.8441, 0.4084], ["O", "6c", 0.4904, 0.5096, 0.7119]], "relaxed_in": "r²SCAN", "starting_structure": "a measured one from the Crystallography Open Database"}, "notes_on_the_results": {"notes": ["Band gap by G₀W₀: 7.77 eV, indirect, from Γ to M. The least direct gap is 7.86 eV, at Γ. In r²SCAN the conduction-band bottom lies elsewhere, at Γ. G₀W₀ puts the band there 0.08 eV above its own bottom.", "In HSE06, G₀W₀'s two edge states lie 5.94 eV apart. With bare exact exchange in place of HSE06's exchange and correlation they would lie 14.8 eV apart, so screening takes back 7.0 eV. The quasiparticles' weights Z are 0.81 at the top and 0.83 at the bottom.", "Convergence: 18 k-points, with the screening and the empty bands cut off at 100 eV, give an unconverged 7.55 eV. Extrapolating the mesh, from 9 and 18 points, changes that by −0.01 eV. Extrapolating the basis, by runs with harder PAW files and cutoffs of up to 260 eV on a coarser mesh, from r²SCAN, and by a remainder that is fitted to higher cutoffs in small cells, changes it by +0.24 eV. An edge lies between the mesh's points, where the correction is interpolated. The numerical error is about ±0.08 eV, mostly from the basis.", "Spin–orbit coupling changes r²SCAN's gap by under 0.02 eV."], "on_the_method": {"caveats": ["An edge lies between the mesh's points, where the correction is interpolated. The numerical error is about ±0.08 eV, mostly from the basis."], "uncertainty_of_the_calculation": {"band gap": "0.08 eV"}}}, "run_times": {"this_calculation": ["G₀W₀@HSE06 quasiparticle energies with their ground state (20 atoms, 9 k-points, 850 bands, 100 eV screening cutoff): 3.0 min on 4 vCPUs (Intel Xeon).", "G₀W₀@HSE06 quasiparticle energies with their ground state (20 atoms, 18 k-points, 850 bands, 100 eV screening cutoff): 2.4 min on 16 vCPUs (Intel Xeon).", "G₀W₀@r²SCAN quasiparticle energies with their ground state, 2 runs (20 atoms, 4 k-points): 24 s (850 bands, 100 eV screening cutoff) and 50 s (908 bands, 105 eV screening cutoff) on 4 vCPUs (Intel Xeon).", "G₀W₀@r²SCAN quasiparticle energies with their ground state, 2 runs (20 atoms, 4 k-points): 57 s (1,703 bands, 165 eV screening cutoff) and 1.7 min (3,283 bands, 260 eV screening cutoff) on 16 vCPUs.", "r²SCAN single point with band energies, 2 runs (20 atoms, 32 k-points): 11 s (bands at 1 k-point) and 17 s (bands at 4 k-points) on 4 vCPUs (Intel Xeon).", "r²SCAN+SOC single point with band energies (20 atoms, 32 k-points, with a search for the band edges over many further k-points): 53 s on 16 vCPUs (Intel Xeon).", "Together these used 1.9 vCPU-hours."]}}